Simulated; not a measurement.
{"step": "H in the O vacancy → the vacancy + H on a nearby anion, in a cell of charge +1", "site": "a vacancy of O", "place": "5.1 Å into the amorphous Al₂O₃ from interface 2, amorphous InGaZnO₄ over amorphous Al₂O₃", "stack": "amorphous Al₂O₃ on amorphous InGaZnO₄", "series": ["the reactions of one O vacancy (at O234, a vacancy of O) in a stack of amorphous Al₂O₃ on amorphous InGaZnO₄, by the reagent", "the step H in the O vacancy → the vacancy + H on a nearby anion, in a cell of charge +1, at the O vacancy of amorphous Al₂O₃ in a stack of amorphous Al₂O₃ on amorphous InGaZnO₄, by its depth at interface 2, amorphous InGaZnO₄ over amorphous Al₂O₃", "H in the O vacancy → the vacancy + H on a nearby anion, in a cell of charge +1, at the vacancy that O234 leaves in a stack of amorphous Al₂O₃ on amorphous InGa₃Zn₂O₈, and in stacks made from the same glass, by the channel's share of In among In and Ga"], "model": "The clean cell has 270 atoms and is 11.0 × 11.0 Å in the plane. It repeats 14 Å of amorphous InGaZnO₄ and 11 Å of amorphous Al₂O₃, with no vacuum. The periodic stack has 14 Å of amorphous InGaZnO₄ and 11 Å of amorphous Al₂O₃, with two abrupt interfaces and no hydrogen. Both glasses were melted and quenched together, with walls to keep their cations from mixing, on the learned potential NEP89, and then annealed on the learned potential PET-MAD, while a restraint kept the layers from polarising along the normal. This one was chosen from 8 that r²SCAN relaxed, by their energies, gaps, built-in fields and odd coordinations. r²SCAN aged it by keeping whichever of 630 local disturbances lowered it, and relaxed its atoms and its period at a fixed area. The disorder of so small a cell leaves a built-in field of about 0.4 V/nm in the amorphous InGaZnO₄, in r²SCAN. It is one model of many possible local structures.", "method": "Plane-wave PAW DFT in our DFT code, with waves that fade out about a cutoff of 510 eV and end at 561, the one k-point (¼, ¼, ¼) and 0.01 eV of Gaussian smearing. A model of springs sketched routes for this step, with its possible partners and the sides from which they meet. A learned potential followed those, and proposed 4 routes. The meta-GGA r²SCAN took a single point at each one's top, and relaxed the ends of each, with all atoms free in a fixed lattice. It ran a climbing-image nudged elastic band of five inner images on 1 of them. The screened hybrid HSE06 then relaxed that route's ends and band again. The values in the double range-separated hybrid HISS are single points on HSE06's structures. A charge's periodic images are removed by this study's own solution of Komsa and Pasquarello's model for layered dielectrics. A band edge is the bulk's in the same functional, lined up by the potential in its layer. Every functional's start, top and end were solved with a search for lower electronic states. This is one step at one site of one model, and another mechanism can be lower. The energies have no vibrations, tunnelling or temperature.", "known_errors": "Against 10 measured activation energies of H₂'s reaction with dangling bonds and of the H's loss, with zero-point terms, HSE06 was 0.35 eV off on average (16% of their size). That missed our marks, but beat predicting no change between like cases. The others' mean misses were: HISS 0.36 eV (17%), r²SCAN 0.39 eV (18%). At the Si and Ge of a channel, its barriers counted from H₂ in the gas were on average 0.33 eV too low (21%), and its energies to free an H atom 0.48 eV too high (18%). Some of the measured barriers count from H₂ dissolved in the oxide, which could move that first error by 0.1 eV (6%) either way. Those are all in Si, SiGe, SiC or SiO₂, and no other material's, passivant's or step's energy was checked. In 162 cases drawn at random, a wider search from another seed found a top over 0.1 eV lower in r²SCAN for 11, by up to 1.05 eV (65% of its barrier). In 124 cases, VASP's r²SCAN barrier on the same structures differed by 0.01 eV on average (0.9%).", "conventions": "The reaction energy is the end's less the start's. Each is this route's own local minimum, with the reactants or the products side by side, and their lowest form can lie well under it. Atoms keep their numbers in the clean stack, but for added ones and the site's own H, which follow those, and z runs across the layers. Each near atom is given in one periodic image, so a bond may cross the cell's edge. An IAO charge is an atom's charge in our DFT code's intrinsic atomic orbitals. This thin cell's gap is wider than the bulk's, so it can hold a carrier on atoms that it would leave in a thick layer.", "bonds_in_HSE06": {"broken": ["O86–Al185", "Al150–H271", "Al158–O208", "Al167–H271"], "formed": ["Al158–Al167", "O270–H271"]}, "barrier_eV": {"HSE06": 1.94, "HISS": 2.19, "r²SCAN": 2.02}, "reverse_barrier_eV": {"HSE06": 0.44, "HISS": 0.53, "r²SCAN": 0.38}, "reaction_energy_eV": {"HSE06": 1.5, "HISS": 1.66, "r²SCAN": 1.63}, "agreement_of_the_functionals": {"spread_of_the_barrier": "0.25 eV, or 13% of HSE06's barrier", "all_give_the_reaction_energy_one_sign": true}, "paths": {"HSE06": {"distance_along_it_angstrom": [0.0, 0.73, 1.54, 2.29, 3.08, 4.02, 4.86], "uncorrected_energy_eV": [0.0, 0.06, 0.5, 1.95, 1.78, 1.61, 1.5], "lengths_angstrom": {"O86–Al185": [1.98, 1.97, 1.97, 1.98, 2.0, 2.21, 2.5], "Al150–H271": [1.66, 1.64, 1.68, 1.83, 2.26, 2.44, 2.46], "Al158–Al167": [3.89, 4.02, 3.96, 3.82, 3.66, 2.95, 2.8], "Al158–O208": [1.98, 1.97, 1.95, 1.96, 1.99, 2.84, 3.14], "Al167–H271": [1.58, 1.57, 1.57, 2.0, 2.42, 2.55, 2.49], "O270–H271": [2.56, 2.38, 1.97, 1.18, 0.98, 0.97, 0.98]}}, "r²SCAN": {"distance_along_it_angstrom": [0.0, 0.77, 1.54, 2.37, 3.12, 3.94, 4.83], "uncorrected_energy_eV": [0.0, 0.08, 0.49, 2.03, 1.96, 1.81, 1.63], "lengths_angstrom": {"O86–Al185": [2.01, 1.99, 1.99, 2.0, 2.02, 2.22, 2.56], "Al150–H271": [1.66, 1.64, 1.67, 1.85, 2.25, 2.43, 2.46], "Al158–Al167": [3.89, 4.01, 3.96, 3.81, 3.65, 3.03, 2.81], "Al158–O208": [2.0, 1.98, 1.96, 1.97, 2.02, 2.75, 3.15], "Al167–H271": [1.58, 1.56, 1.57, 2.04, 2.4, 2.52, 2.48], "O270–H271": [2.56, 2.37, 2.0, 1.15, 0.98, 0.98, 0.98]}}}, "hydrogen's_vibrations_in_r²SCAN": {"moving_atoms_with_all_others_held": ["H271"], "harmonic_modes_per_cm": {"start": [642, 1044, 2290], "top": ["512i", 999, 1585], "end": [799, 1046, 3399]}, "zero_point_energy_to_add_eV": {"barrier": {"H": -0.086, "D": -0.061}, "reverse_barrier": {"H": -0.165, "D": -0.117}, "reaction_energy": {"H": 0.079, "D": 0.056}}}, "rates": {"about": "Estimates as (kT/h) exp(−barrier/kT), with any zero-point term above, and with no entropy or tunnelling. They are for atoms that already lie as at that end, so the supply of a reactant isn't in them. A barrier under 0.15 eV has none, nor has a path with no top between its ends, or an end that is held or that lies over a dip. The isotope ratio is from the harmonic partition functions of the modes above. An error of 0.1 eV is a factor of 18 at 125 °C, and of 6 at 400 °C.", "forward at 125 °C": {"log10_per_second": {"HSE06": -10.5, "HISS": -13.7, "r²SCAN": -11.6}, "spread_in_decades": 3.2, "rate_over_that_with_D_for_every_moving_H": 2.3}, "forward at 400 °C": {"log10_per_second": {"HSE06": -0.7, "HISS": -2.6, "r²SCAN": -1.3}, "spread_in_decades": 1.9, "rate_over_that_with_D_for_every_moving_H": 1.8}, "reverse at 125 °C": {"log10_per_second": {"HSE06": 9.4, "HISS": 8.3, "r²SCAN": 10.2}, "spread_in_decades": 1.9, "rate_over_that_with_D_for_every_moving_H": 4.3}, "reverse at 400 °C": {"log10_per_second": {"HSE06": 11.1, "HISS": 10.4, "r²SCAN": 11.5}, "spread_in_decades": 1.1, "rate_over_that_with_D_for_every_moving_H": 2.5}}, "electrons_in_HSE06": {"gap of amorphous InGaZnO₄, eV": 2.62, "start": {"iao_charges": {"H271": -0.27, "Al167": 1.29, "Al158": 1.36, "Al150": 1.2, "O270": -0.9}}, "top": {"iao_charges": {"H271": 0.23, "Al167": 0.92, "Al158": 1.35, "Al150": 1.03, "O270": -0.81}, "localised orbitals over the valence edge of amorphous InGaZnO₄": [{"eV": 1.81, "spin": "both", "filling": 1.0, "largest_shares": {"H271": 0.23, "Al167": 0.21, "O270": 0.14, "Al150": 0.12}}]}, "end": {"iao_charges": {"H271": 0.4, "Al167": 0.94, "Al158": 1.14, "Al150": 1.03, "O270": -0.72}, "localised orbitals over the valence edge of amorphous InGaZnO₄": [{"eV": 1.45, "spin": "both", "filling": 1.0, "largest_shares": {"Al167": 0.26, "Al158": 0.16, "Al150": 0.14, "O236": 0.1}}]}}, "ends_in_HSE06": {"start": [{"atom": "H271", "bonds_angstrom": {"Al167": 1.581, "Al150": 1.657}, "bond_angles_degrees": [139.1]}, {"atom": "Al167", "bonds_angstrom": {"H271": 1.581, "O201": 1.73, "O220": 1.751, "O213": 1.754}, "bond_angles_degrees": [92.2, 102.6, 111.6, 112.6, 113.4, 122.8]}, {"atom": "Al158", "bonds_angstrom": {"O236": 1.735, "O267": 1.778, "O249": 1.822, "O208": 1.983}, "bond_angles_degrees": [85.1, 95.3, 102.0, 121.9, 122.5, 125.7]}, {"atom": "Al150", "bonds_angstrom": {"H271": 1.657, "O270": 1.862, "O236": 1.898, "O219": 1.919, "O199": 1.919, "O233": 1.938}}, {"atom": "O270", "bonds_angstrom": {"Al174": 1.825, "Al157": 1.825, "Al150": 1.862}, "bond_angles_degrees": [96.3, 130.4, 132.9]}], "end": [{"atom": "H271", "bonds_angstrom": {"O270": 0.975}}, {"atom": "Al167", "bonds_angstrom": {"O201": 1.728, "O220": 1.791, "O213": 1.816, "Al150": 2.787, "Al158": 2.799}}, {"atom": "Al158", "bonds_angstrom": {"O236": 1.755, "O267": 1.77, "O249": 1.844, "Al167": 2.799}, "bond_angles_degrees": [95.0, 100.6, 104.2, 112.6, 114.9, 128.5]}, {"atom": "Al150", "bonds_angstrom": {"O219": 1.862, "O199": 1.9, "O236": 1.925, "O233": 1.949, "O270": 2.01, "Al167": 2.787}}, {"atom": "O270", "bonds_angstrom": {"H271": 0.975, "Al174": 1.984, "Al157": 2.003, "Al150": 2.01}, "bond_angles_degrees": [91.8, 92.0, 99.4, 105.7, 129.2, 129.7]}]}, "near_atoms_in_HSE06_angstrom": {"start": {"H271": [0.34, 1.05, 1.27], "O270": [-0.93, -0.54, -0.28], "Al150": [-1.25, 0.93, 0.82], "Al167": [1.77, 1.23, 0.61], "Al174": [-0.48, -2.26, 0.13], "O213": [2.49, 0.02, -0.44], "O196": [1.24, -2.23, 0.31], "O236": [-1.26, -0.21, 2.34], "Al157": [-1.17, -0.82, -2.07], "O115": [0.51, -0.8, -2.62], "O199": [-1.18, 2.47, -0.31], "O233": [-3.08, 0.33, 0.65], "O262": [-2.15, 0.72, -2.19], "O220": [1.61, 2.77, -0.21], "O98": [-1.04, -2.65, -1.62], "Al151": [-2.76, -1.24, 1.71], "O217": [-1.7, -2.63, 1.37], "O201": [2.55, 1.36, 2.14], "Al147": [-3.47, 0.31, -1.13], "O219": [-1.88, 2.33, 1.97], "Al158": [-0.44, 0.45, 3.72], "O267": [1.25, 0.06, 4.11], "Al145": [-2.56, 3.41, 0.55], "O249": [-0.52, 2.23, 4.12], "O208": [-1.98, 0.27, 4.95], "Al185": [-2.33, 2.26, 4.61], "O86": [-2.18, 4.17, 4.1]}, "top, those over 0.1 Å from the start": {"H271": [0.0, 0.0, 0.0], "O270": [-0.92, -0.67, -0.32], "Al150": [-1.16, 1.08, 0.92], "Al167": [1.55, 1.13, 0.57], "Al174": [-0.48, -2.4, 0.09], "O213": [2.5, 0.02, -0.56], "Al157": [-1.22, -0.93, -2.16], "O233": [-2.99, 0.38, 0.65], "O98": [-1.07, -2.74, -1.67], "O201": [2.46, 1.33, 2.09], "O219": [-1.83, 2.4, 2.02]}, "end, those over 0.1 Å from the start": {"H271": [0.29, -0.4, -0.44], "O270": [-0.68, -0.49, -0.31], "Al150": [-1.21, 1.02, 0.9], "Al167": [1.57, 1.29, 0.86], "Al174": [-0.51, -2.43, 0.11], "O213": [2.42, 0.1, -0.21], "Al157": [-1.22, -0.87, -2.2], "O233": [-2.99, 0.3, 0.61], "O98": [-1.17, -2.6, -1.61], "O201": [2.59, 1.46, 2.24], "Al158": [0.02, 0.7, 3.12], "O267": [1.37, 0.08, 4.08], "O249": [-0.57, 2.17, 4.06], "O208": [-2.27, 0.22, 5.21], "Al185": [-2.29, 1.94, 4.71], "O86": [-2.09, 4.37, 4.14]}}, "run_times": ["r²SCAN relaxation in our DFT code (270 atoms): 71 s on 16 vCPUs (AMD EPYC).", "r²SCAN single point with a search for lower states in our DFT code, 4 runs (270 atoms): 135 to 230 s each on 16 vCPUs (AMD EPYC, Intel Xeon).", "sketches of the reaction's routes from a model of springs: 5 s on 2 vCPUs (AMD EPYC).", "searches for saddles and their ends with a learned potential, and not DFT (270 atoms): 35 s on one shared H100.", "r²SCAN single point in our DFT code, 4 runs (270 atoms): 63 to 74 s each on 16 vCPUs (AMD EPYC).", "r²SCAN relaxation of a reaction's end in our DFT code, 8 runs (270 atoms): 128 to 214 s each on 16 vCPUs (AMD EPYC, Intel Xeon).", "r²SCAN elastic band in our DFT code (270 atoms): 1,273 s on 16 vCPUs (AMD EPYC).", "HSE06 relaxation in our DFT code (270 atoms): 19 s on one H200.", "HSE06 single point with a search for lower states in our DFT code, 4 runs (270 atoms): 35 to 45 s each on one H200.", "HSE06 relaxation of a reaction's end in our DFT code, 2 runs (270 atoms): 18 to 19 s each on one H200.", "HSE06 elastic band in our DFT code (270 atoms): 133 s on one H200.", "HISS single point with a search for lower states in our DFT code, 3 runs (270 atoms): 59 to 76 s each on one H200.", "HISS single point with a search for lower states in our DFT code (270 atoms): 63 s on one H100.", "r²SCAN displacements of hydrogen in our DFT code, 3 runs (270 atoms): 197 to 289 s each on 16 vCPUs (AMD EPYC)."]}